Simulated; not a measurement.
{"material": "amorphous SiO₂/largely crystalline HfO₂ with an oxide layer of 50% Nd and 50% P", "family": "dipole layers between amorphous silica and largely crystalline hafnia", "design": {"dopant": "Nd", "codopant": "P", "share": 50}, "added_cations_1e14_per_cm2": {"Nd": 3.63, "P": 3.63}, "method": "Learned potentials made this structure. NEP89 quenched the two films, and PET-MAD relaxed them, and then, with every mass set to 25 u, melted the middle of the stack at 5000 K, held it at 3200 K for 4.5 ps, cooled it to 1400 K in 9 ps and then to 100 K, and relaxed it. r²SCAN in our DFT code at 500 eV (PAW, Γ point, dipole correction) then relaxed it for up to 12 steps, towards 0.12 eV/Å. Atoms tagged 0 stayed where the potentials put them, and those tagged 2 moved as one body. The undoped stacks' and crystalline oxides' values were calculated beforehand in our DFT code, with the same PAW files. A threshold shift is the vacuum step of a blank, which is the same stack with a layer of HfO₂, less this stack's. The learned potential is poor for open 4f shells, so it melted La in place of Nd, and only the DFT relaxation tells the two apart. There Nd is trivalent, with its 4f electrons held in the core, so their levels are left out of the gap. In trials with P alone, no chain of bonds joined the silica to the hafnia in 3 of 16 cells. The shift of such a cell is that of two separate faces with the oxide between them, and not of a bonded gate stack.", "check_against_measurements": "This method missed its check: for six elements, differences between mean shifts were 0.32 V off, where 0.25 was allowed and predicting no change gives 0.44. That supports a large change's direction, and not its size. The other quantities are unchecked. No measured shift was compared for Nd. No measured shift was compared for P.", "limits": "There is no silicon channel, gate metal or fixed charge, and the layer was put at the interface by hand. The potentials have no explicit long-range electrostatics. PET-MAD's energies favour large dipoles more than r²SCAN's do, so it probably exaggerates differences between layers. The slab's free faces can set its gap. The melt's height is fixed by an assumed volume for each oxide, which the added thickness mostly repeats.", "note": "This is one small glass. Its step scatters from glass to glass by 0.6 to 1.2 V, depending on the layer, so only the mean of many is a prediction. A state's shares are as our DFT code divides it among the atoms, and another division would give other shares.", "caution": "Some of these results are doubtful; see the notes after them.", "zero_of_the_shifts": "The blank only adds HfO₂ to HfO₂, which should shift nothing, yet its vacuum step lies 0.26 ± 0.05 V from that of the stack with no layer, for an unknown cause. So the zero of these shifts is unsure by about that much, and those from the blank were mostly more negative than the measured ones.", "threshold_shift_of_all_cells_V": {"mean": -0.519, "standard_error": 0.081, "cells": 128, "mean_from_the_stack_with_no_layer": -0.254}, "r2SCAN": {"vacuum_step_hafnia_less_silica_eV": -0.863, "slab_gap_eV": 3.976, "highest_filled_state_shares": {"O": 0.95, "Si": 0.0, "Hf": 0.05, "P": 0.0, "Nd": 0.0}, "lowest_empty_state_shares": {"O": 0.45, "Si": 0.01, "Hf": 0.51, "P": 0.0, "Nd": 0.03}, "threshold_shift_V": -1.522, "largest_force_left_eV_per_angstrom": 0.137, "dopants": {"Nd": {"effective_coordination_number": 4.93, "oxygen_bond_angstrom": 2.369, "share_of_its_oxygens_on_Si": 0.43, "share_of_its_oxygens_on_Hf": 0.67}, "P": {"effective_coordination_number": 3.94, "oxygen_bond_angstrom": 1.538, "share_of_its_oxygens_on_Si": 0.19, "share_of_its_oxygens_on_Hf": 0.69}}, "Si_O_Si_bridges": 41, "oxygens_on_one_Si": 14, "O_O_bonds": 0}, "structure_from_the_learned_potentials": {"cell_angstrom": [10.5, 10.5, 30.0], "elements": "O Si Si Si O O O Si O O O Si Si O Si O Si Si Si O Si O O Si O O O Si Si O O O O O Si O O Si O O Si O O O O Si O O Si O O O O Si O Si O O O Si Si O O Si O O O O O O O O Hf O O Hf O O O O Hf O O Hf Hf O Hf O O O Hf O Hf O O O O O Hf O Hf O O O Hf O O Hf O O Hf Hf O O Hf O O O O Hf Hf O O O O Hf O Hf O O Hf O O O Hf O O O Hf O Hf O O Hf O O O O O P O O Nd P P O O O O O Nd O O Nd Nd O P O", "tags": "111000111110010001101110010110011100010110000011001010110000011100100001212122111212211222111112212121112212111121222211221111222212112222221121111111111111111111111111", "positions_angstrom": [[0.65, 4.728, 12.844], [6.112, 9.143, 14.266], [6.605, 7.089, 9.195], [1.159, 3.825, 6.052], [6.919, 7.622, 6.067], [6.469, 1.469, 6.289], [0.242, 4.219, 10.013], [10.271, 4.194, 11.574], [4.88, 1.804, 14.971], [9.928, 2.729, 14.476], [4.199, 9.394, 11.433], [8.874, 3.632, 6.377], [10.361, 4.846, 8.552], [4.055, 3.052, 12.394], [3.841, 4.795, 5.855], [1.033, 4.197, 7.638], [7.846, 0.888, 6.966], [7.258, 1.596, 9.905], [3.39, 10.154, 10.256], [4.77, 3.497, 5.456], [7.588, 4.567, 10.696], [10.385, 0.534, 10.683], [4.056, 3.758, 9.978], [8.081, 8.376, 6.951], [1.217, 0.791, 8.288], [8.904, 5.05, 11.497], [1.856, 8.238, 7.469], [0.388, 7.244, 15.557], [0.703, 10.318, 9.517], [8.982, 2.022, 6.67], [10.392, 9.069, 8.921], [7.788, 3.154, 9.899], [5.791, 7.684, 10.417], [1.366, 7.801, 14.44], [2.26, 1.358, 7.186], [3.602, 4.779, 7.454], [3.718, 9.927, 8.679], [9.402, 1.152, 11.787], [2.317, 4.683, 5.263], [7.933, 0.88, 11.194], [6.708, 4.126, 13.437], [7.567, 8.204, 8.51], [1.594, 2.268, 6.037], [10.159, 4.002, 5.425], [4.715, 6.122, 5.534], [6.066, 3.047, 6.339], [6.365, 8.578, 12.753], [5.69, 1.71, 10.33], [0.318, 7.854, 7.945], [0.245, 6.421, 8.718], [1.88, 9.602, 10.393], [8.157, 9.908, 6.41], [8.03, 4.772, 14.043], [4.162, 3.597, 8.397], [9.846, 2.676, 11.884], [5.126, 8.073, 11.824], [7.372, 3.883, 5.815], [3.384, 2.216, 7.998], [7.768, 0.681, 8.552], [3.17, 9.232, 7.302], [5.41, 7.195, 6.544], [4.181, 6.934, 12.464], [7.336, 5.74, 9.652], [4.328, 2.438, 10.948], [5.585, 6.609, 8.058], [2.811, 0.039, 6.409], [3.28, 1.21, 10.696], [9.612, 7.793, 6.824], [8.996, 4.578, 7.7], [4.389, 8.449, 6.612], [5.712, 3.369, 7.911], [9.484, 6.728, 14.912], [4.247, 10.474, 24.308], [5.469, 4.566, 14.371], [5.719, 10.475, 22.923], [2.361, 0.005, 20.157], [2.954, 8.731, 24.681], [8.239, 6.973, 22.729], [5.942, 5.041, 17.232], [7.097, 8.797, 21.019], [0.472, 8.275, 18.807], [8.243, 3.474, 22.73], [7.305, 3.007, 18.667], [4.247, 3.474, 24.311], [6.831, 5.227, 23.215], [4.644, 7.684, 20.278], [5.0, 3.525, 16.246], [5.714, 6.975, 22.921], [0.148, 1.724, 24.731], [0.148, 8.726, 24.734], [5.818, 1.57, 19.466], [6.828, 5.309, 20.776], [8.736, 2.605, 17.2], [3.795, 5.206, 19.193], [1.996, 5.207, 21.173], [2.994, 10.475, 22.723], [5.395, 8.723, 24.736], [1.876, 8.645, 21.022], [9.499, 3.474, 24.312], [4.812, 2.716, 18.016], [1.581, 5.229, 23.209], [1.927, 1.793, 21.028], [8.92, 4.423, 16.557], [1.649, 3.686, 18.8], [1.584, 1.726, 23.208], [0.463, 6.978, 22.918], [10.023, 2.161, 18.929], [6.834, 1.724, 23.216], [3.255, 4.367, 15.99], [6.924, 1.607, 21.102], [9.892, 4.703, 14.74], [7.876, 7.021, 20.593], [5.719, 3.475, 22.924], [1.568, 6.595, 18.965], [1.583, 8.727, 23.207], [0.468, 10.476, 22.918], [0.146, 5.226, 24.734], [5.392, 5.226, 24.737], [9.612, 7.374, 19.867], [2.892, 3.545, 20.587], [9.497, 6.975, 24.311], [8.245, 10.468, 22.731], [7.006, 7.344, 18.758], [7.043, 0.063, 18.875], [6.823, 8.228, 15.34], [5.789, 8.935, 19.281], [2.992, 3.477, 22.727], [9.502, 10.472, 24.31], [8.205, 5.227, 24.685], [8.208, 1.727, 24.686], [2.893, 6.947, 20.557], [2.952, 5.231, 24.68], [4.833, 3.189, 20.457], [9.238, 0.9, 15.909], [6.832, 8.725, 23.214], [2.987, 6.984, 22.725], [0.466, 3.477, 22.919], [2.955, 1.728, 24.68], [4.244, 6.977, 24.309], [5.396, 1.724, 24.737], [2.404, 5.404, 17.518], [2.666, 9.574, 16.218], [8.205, 8.724, 24.687], [5.796, 4.536, 19.198], [6.992, 2.298, 15.954], [6.452, 4.459, 11.862], [2.574, 8.945, 18.586], [10.473, 8.082, 16.898], [4.41, 0.111, 19.83], [3.332, 8.698, 17.215], [4.816, 8.962, 17.487], [6.812, 0.181, 14.432], [3.329, 5.014, 13.305], [0.93, 2.384, 18.246], [10.077, 1.212, 14.666], [0.322, 10.078, 19.622], [0.481, 2.743, 16.846], [4.556, 9.358, 14.389], [0.93, 5.707, 16.031], [6.839, 2.451, 13.482], [2.486, 9.666, 13.858], [1.008, 0.774, 14.696], [3.196, 7.177, 16.91], [8.81, 0.458, 20.509], [7.589, 6.61, 16.499], [9.466, 0.555, 13.324], [6.363, 1.603, 14.702], [1.934, 1.263, 18.449]]}, "structure_after_r2SCAN": {"cell_angstrom": [10.5, 10.5, 30.0], "elements": "O Si Si Si O O O Si O O O Si Si O Si O Si Si Si O Si O O Si O O O Si Si O O O O O Si O O Si O O Si O O O O Si O O Si O O O O Si O Si O O O Si Si O O Si O O O O O O O O Hf O O Hf O O O O Hf O O Hf Hf O Hf O O O Hf O Hf O O O O O Hf O Hf O O O Hf O O Hf O O Hf Hf O O Hf O O O O Hf Hf O O O O Hf O Hf O O Hf O O O Hf O O O Hf O Hf O O Hf O O O O O P O O Nd P P O O O O O Nd O O Nd Nd O P O", "tags": "111000111110010001101110010110011100010110000011001010110000011100100001212122111212211222111112212121112212111121222211221111222212112222221121111111111111111111111111", "positions_angstrom": [[0.778, 4.544, 12.782], [6.392, 8.927, 14.116], [6.616, 7.066, 9.184], [1.159, 3.825, 6.052], [6.919, 7.622, 6.067], [6.469, 1.469, 6.289], [0.254, 4.142, 9.973], [10.317, 4.122, 11.534], [5.16, 1.478, 14.772], [10.318, 2.331, 14.448], [4.217, 9.342, 11.432], [8.874, 3.632, 6.377], [10.361, 4.846, 8.552], [4.074, 3.103, 12.4], [3.841, 4.795, 5.855], [1.033, 4.197, 7.638], [7.846, 0.888, 6.966], [7.276, 1.596, 9.904], [3.408, 10.15, 10.27], [4.77, 3.497, 5.456], [7.674, 4.57, 10.674], [10.418, 0.663, 10.563], [4.061, 3.756, 9.973], [8.081, 8.376, 6.951], [1.217, 0.791, 8.288], [8.998, 5.062, 11.472], [1.856, 8.238, 7.469], [0.704, 6.729, 15.456], [0.721, 10.317, 9.498], [8.982, 2.022, 6.67], [10.392, 9.069, 8.921], [7.848, 3.143, 9.89], [5.666, 7.556, 10.351], [1.762, 7.082, 14.304], [2.26, 1.358, 7.186], [3.602, 4.779, 7.454], [3.718, 9.927, 8.679], [9.424, 1.11, 11.721], [2.317, 4.683, 5.263], [7.955, 0.807, 11.15], [6.798, 3.969, 13.366], [7.567, 8.204, 8.51], [1.594, 2.268, 6.037], [10.159, 4.002, 5.425], [4.715, 6.122, 5.534], [6.066, 3.047, 6.339], [6.501, 8.372, 12.579], [5.722, 1.748, 10.358], [0.318, 7.854, 7.945], [0.245, 6.421, 8.718], [1.888, 9.609, 10.398], [8.157, 9.908, 6.41], [8.142, 4.514, 14.057], [4.162, 3.597, 8.397], [9.737, 2.665, 11.933], [5.137, 7.99, 11.791], [7.372, 3.883, 5.815], [3.384, 2.216, 7.998], [7.768, 0.681, 8.552], [3.17, 9.232, 7.302], [5.41, 7.195, 6.544], [4.135, 6.977, 12.556], [7.409, 5.755, 9.644], [4.341, 2.463, 10.97], [5.585, 6.609, 8.058], [2.811, 0.039, 6.409], [3.331, 1.2, 10.712], [9.612, 7.793, 6.824], [8.996, 4.578, 7.7], [4.389, 8.449, 6.612], [5.712, 3.369, 7.911], [9.738, 6.349, 14.871], [4.667, 9.886, 24.093], [5.593, 4.406, 14.337], [6.139, 9.887, 22.708], [2.769, -0.563, 20.0], [3.374, 8.144, 24.465], [8.659, 6.386, 22.513], [6.236, 4.56, 17.064], [7.432, 8.232, 20.79], [0.87, 7.772, 18.676], [8.662, 2.886, 22.515], [7.62, 2.494, 18.467], [4.667, 2.887, 24.095], [7.251, 4.64, 22.999], [5.069, 7.009, 20.021], [5.214, 3.095, 16.102], [6.134, 6.388, 22.706], [0.568, 1.136, 24.516], [0.567, 8.138, 24.518], [6.224, 1.015, 19.254], [7.218, 4.74, 20.563], [9.048, 2.144, 17.027], [4.078, 4.592, 18.991], [2.396, 4.625, 20.974], [3.413, 9.888, 22.507], [5.815, 8.136, 24.521], [2.286, 8.058, 20.822], [9.919, 2.886, 24.096], [5.14, 2.188, 17.818], [2.0, 4.641, 22.994], [2.353, 1.212, 20.844], [9.182, 4.001, 16.482], [1.896, 3.077, 18.753], [2.004, 1.139, 22.992], [0.883, 6.39, 22.703], [10.292, 1.5, 18.776], [7.254, 1.137, 23.001], [3.442, 3.871, 15.862], [7.351, 0.995, 20.862], [10.054, 4.303, 14.638], [8.221, 6.47, 20.359], [6.139, 2.888, 22.708], [1.835, 6.015, 18.846], [2.003, 8.139, 22.991], [0.888, 9.889, 22.702], [0.565, 4.638, 24.518], [5.812, 4.638, 24.521], [9.933, 7.083, 19.777], [3.294, 2.963, 20.405], [9.917, 6.388, 24.095], [8.665, 9.881, 22.515], [7.428, 6.806, 18.487], [7.397, -0.532, 18.621], [7.151, 7.983, 15.127], [6.123, 8.355, 19.03], [3.411, 2.889, 22.511], [9.922, 9.885, 24.094], [8.625, 4.64, 24.469], [8.628, 1.139, 24.47], [3.285, 6.353, 20.354], [3.371, 4.643, 24.465], [5.241, 2.618, 20.255], [9.516, 0.434, 15.746], [7.252, 8.137, 22.998], [3.407, 6.397, 22.509], [0.886, 2.89, 22.703], [3.375, 1.14, 24.464], [4.664, 6.389, 24.094], [5.815, 1.137, 24.521], [2.555, 4.75, 17.444], [2.965, 8.905, 16.075], [8.625, 8.137, 24.471], [6.148, 3.999, 19.004], [7.315, 1.987, 15.713], [6.548, 4.442, 11.838], [2.984, 8.311, 18.444], [10.939, 7.641, 16.76], [4.812, -0.48, 19.583], [3.655, 8.012, 17.041], [5.16, 8.231, 17.243], [7.136, -0.041, 14.131], [3.343, 4.975, 13.515], [1.208, 1.773, 18.145], [10.345, 0.784, 14.507], [0.749, 9.559, 19.501], [0.798, 2.249, 16.764], [4.864, 9.242, 14.328], [1.136, 5.16, 15.909], [6.979, 2.3, 13.276], [2.779, 9.066, 13.8], [1.218, 0.186, 14.423], [3.454, 6.506, 16.748], [9.1, -0.37, 20.258], [7.695, 6.165, 16.178], [9.618, 0.346, 13.156], [6.639, 1.347, 14.466], [2.259, 0.689, 18.271]]}, "notes_on_the_results": {"known_limit": "Where our DFT code holds a lanthanide's 4f shell in the core, it uses pslibrary's PAW files with an added f projector. That projector was set by agreement with VASP, so a repeat in VASP isn't wholly independent. "}, "run_times": ["melt and quench of 2 cells with the learned potential PET-MAD, 64 runs (168 atoms): 2,090 to 5,038 s each on 4 vCPUs (AMD EPYC, Intel Xeon).", "r²SCAN relaxation in our DFT code, 128 runs (168 atoms): 156 to 801 s each on 16 vCPUs (AMD EPYC, Intel Xeon).", "HSE06 single point in our DFT code, 4 runs (168 atoms): 459 to 855 s each on 16 vCPUs (AMD EPYC, Intel Xeon)."]}